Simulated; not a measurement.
{"formula": "C8H24Ge2InP", "space_group": "P-1", "property": "Bader charges", "method": {"name": "r²SCAN+rVV10, with Bader's analysis of the density", "program": "our DFT code", "known_error": "In our tests on over 100 crystals, our DFT code's and VASP's mean charges of an element differed by 0.01 e in the median, and by about 0.3 e at most, in perchlorates, where our DFT code's match a calculation with all the electrons."}, "notes": ["Sites are numbered by element in the order of the structure's list, and are given only where an element's atoms differ by 0.05 e or more.", "A Bader charge is not an oxidation state: in a salt it's usually smaller, and in an alloy it also counts how the atoms share the space.", "Our own script averages the atoms' charges, and gives any maximum of the density on a bond between two like atoms of a non-metal or metalloid to those atoms.", "The remaining notes are on the crystal's structure and ground state.", "In a crystal of molecules, the gap in r²SCAN+rVV10 was typically 35 to 45% narrower than by G₀W₀ in our tests."], "caution": "The crystal's structure or ground state is in some doubt; see the notes after the results.", "structure": {"cell": {"a": 9.174, "b": 9.275, "c": 9.533, "alpha": 77.72, "beta": 83.12, "gamma": 66}, "sites": [["In", "2i", 0.0472, 0.1594, 0.0676], ["Ge", "2i", 0.19, 0.1186, 0.6503], ["Ge", "2i", 0.2471, 0.6883, 0.2541], ["C", "2i", 0.118, 0.157, 0.4555], ["C", "2i", 0.1322, 0.6187, 0.8746], ["C", "2i", 0.2538, 0.2901, 0.6697], ["C", "2i", 0.2209, 0.4847, 0.2965], ["C", "2i", 0.2977, 0.1179, 0.0771], ["C", "2i", 0.315, 0.7254, 0.425], ["C", "2i", 0.3728, 0.9142, 0.6909], ["C", "2i", 0.4087, 0.6842, 0.1006], ["P", "2i", 0.0079, 0.8918, 0.1781], ["H", "2i", 0.0211, 0.2749, 0.4314], ["H", "2i", 0.0771, 0.066, 0.4414], ["H", "2i", 0.1541, 0.4066, 0.6514], ["H", "2i", 0.2005, 0.6405, 0.7764], ["H", "2i", 0.0705, 0.5457, 0.8566], ["H", "2i", 0.1429, 0.4801, 0.3915], ["H", "2i", 0.2168, 0.155, 0.3785], ["H", "2i", 0.1691, 0.4692, 0.2065], ["H", "2i", 0.225, 0.735, 0.5121], ["H", "2i", 0.2155, 0.5501, 0.9602], ["H", "2i", 0.2959, 0.27, 0.7772], ["H", "2i", 0.3076, 0.2315, 0.076], ["H", "2i", 0.3491, 0.0353, 0.1752], ["H", "2i", 0.3499, 0.2928, 0.5911], ["H", "2i", 0.336, 0.8359, 0.4002], ["H", "2i", 0.3404, 0.8139, 0.689], ["H", "2i", 0.3368, 0.3853, 0.3166], ["H", "2i", 0.3673, 0.067, -0.0144], ["H", "2i", 0.373, 0.6705, 0.0008], ["H", "2i", 0.4176, 0.8995, 0.7961], ["H", "2i", 0.4297, 0.7943, 0.0818], ["H", "2i", 0.4262, 0.6259, 0.4607], ["H", "2i", 0.4684, 0.9121, 0.6099], ["H", "2i", 0.4799, 0.4169, 0.8669]], "relaxed_in": "r²SCAN+rVV10", "starting_structure": "a calculated one from the Materials Project"}, "values": {"mean_charges_e": {"In": 1.15, "Ge": 1.4, "C": -0.44, "P": -0.92, "H": 0.02}, "charges_of_unlike_sites_e": {"H1": 0.02, "H2": 0.02, "H3": 0.02, "H4": -0.01, "H5": 0.0, "H6": 0.02, "H7": 0.03, "H8": 0.03, "H9": 0.02, "H10": 0.0, "H11": 0.04, "H12": 0.01, "H13": -0.01, "H14": 0.02, "H15": 0.02, "H16": 0.03, "H17": 0.03, "H18": 0.0, "H19": 0.03, "H20": 0.04, "H21": 0.04, "H22": 0.01, "H23": 0.01, "H24": 0.03}, "mean_basin_volumes_Å3": {"In": 21.4, "Ge": 13.1, "C": 13.4, "P": 28.4, "H": 7.3}}, "ground_state": {"method": "r²SCAN+rVV10", "program": "our DFT code", "energy_above_hull_meV_per_atom": 91, "magnetic_order": "none"}, "notes_on_the_results": {"notes": ["The remaining notes are on the crystal's structure and ground state.", "The crystal's relaxation moved far from the starting structure."]}, "run_times": {"this_property": ["Our DFT code, r²SCAN+rVV10 single point with Bader charges (72 atoms, 60 k-points): 49 s on 16 vCPUs (Intel Xeon)."]}}